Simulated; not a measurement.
{"material": "amorphous Al₀.₇Ge₀.₃O₁.₆₅ on 4H-SiC", "family": "amorphous insulators on GaN and silicon carbide", "design": {"channel": "4H-SiC", "host": "Al", "guest": "Ge", "share": 0.3, "nitrogen": 0}, "what": "one periodic stack of amorphous Al₀.₇Ge₀.₃O₁.₆₅ and 4H-SiC(0001), with two interfaces", "formula": "Al30C120Ge13H24O83Si120", "method": "Quenched from the melt with the learned potential PET-MAD, and partly relaxed in r²SCAN with the channel's inner planes held. The barriers use this stack's line-up, HSE06 edges for the channel, and dielectric-dependent PBE0 edges for the vibrating glass. The channel is two mirrored halves, whose backs are capped with hydrogen and face each other across a gap.", "check_against_measurements": {"summary": "Barriers for holes were compared with 18 photoemission values from three groups, mostly of simple oxides on GaN. A change of insulator within one group's values was 0.63 eV off, against 1.03 eV for predicting no change, but among the metal oxides alone it was hardly better than predicting no change. Barriers for electrons failed the same check (1.6 eV off, no better than no change), and oxynitrides, the interface's own dipole and the other properties are unchecked.", "properties": {"barrier for holes": {"bar": "missed, with an error in a change of 0.63 eV, where 0.5 was allowed and predicting no change gives 1.03", "least_change_taken_as_resolved": "0.65 eV"}}, "failed": {"barrier for electrons": "an error in a change of 1.63 eV, against a bar of 0.50 and 1.60 for predicting no change"}}, "known_limit": "Against 12 measured cases on GaN and SiC, ten of this method's conduction edges were within about 0.8 eV, as often high as low. MgO's was about 3 eV too low, and that of an oxide of Al and Ti 1.5 eV too high. So a change in the barrier for electrons between insulators was no better than predicting none.", "caveats": ["By our own rule, a cell is partly crystallised if its cations' strongest Bragg peak is over half a perfect crystal's. Glassy ones have 0.15 to 0.4 of it, and some lie between.", "The hybrid's gaps of these glasses can miss those of real films by about 2 eV either way. Silica's is 9.9 eV against a measured 8.9 (Afanas'ev and Stesmans, 2000), and MgO's barriers on GaN are 2.3 eV for holes and 0.1 for electrons, against a measured 1.2 and 2.8 (Supardan and colleagues, 2019)."], "against_photoemission": "This very pair wasn't compared. In the check's Al₂O₃ on 4H-SiC, the insulator's conduction edge over the channel's valence edge is 0.82 eV below one group's measured value, and the barrier for holes is 0.71 eV above one group's measured value. This design may miss by another amount.", "quench_ps": 13.8, "partly_crystallised": false, "strongest_bragg_peak_of_the_cations": 0.231, "barriers_ev": {"electrons": -0.239, "holes": 3.757}, "r2scan_gap_at_one_k_point_ev": 1.433, "largest_force_left_ev_angstrom": 1.248, "structure_from_learned_potential": {"lattice_angstrom": [[9.228, 5.328, 0.0], [-9.228, 5.328, 0.0], [0.0, 0.0, 45.151]], "sites_fractional": [["Si", 0.9972, 0.4996, 0.609], ["Si", 0.1641, 0.833, 0.6084], ["Si", 0.9964, 0.0025, 0.6082], ["Si", 0.1651, 0.3313, 0.6072], ["Si", 0.3304, 0.6622, 0.6092], ["Si", 0.3309, 0.1641, 0.6071], ["Si", 0.4943, 0.4972, 0.607], ["Si", 0.663, 0.8358, 0.6058], ["Si", 0.4971, 0.0006, 0.6083], ["Si", 0.6645, 0.3334, 0.6058], ["Si", 0.8261, 0.6667, 0.6082], ["Si", 0.8303, 0.1657, 0.6074], ["C", 0.1645, 0.6647, 0.5947], ["C", 0.331, 0.9982, 0.5931], ["C", 0.1649, 0.1662, 0.5933], ["C", 0.3298, 0.4977, 0.5934], ["C", 0.4936, 0.8319, 0.5938], ["C", 0.4971, 0.3332, 0.5925], ["C", 0.6607, 0.6654, 0.5932], ["C", 0.8311, 0.0006, 0.5924], ["C", 0.6647, 0.1658, 0.5933], ["C", 0.8332, 0.5025, 0.5938], ["C", 0.9957, 0.8335, 0.5947], ["C", 0.9989, 0.334, 0.5939], ["Si", 0.1664, 0.6662, 0.5522], ["Si", 0.333, 0.9995, 0.5516], ["Si", 0.1663, 0.1665, 0.5515], ["Si", 0.3326, 0.4995, 0.5514], ["Si", 0.4981, 0.833, 0.5518], ["Si", 0.4992, 0.3333, 0.5512], ["Si", 0.6657, 0.6661, 0.5514], ["Si", 0.8332, 0.0003, 0.5512], ["Si", 0.6662, 0.166, 0.5515], ["Si", 0.834, 0.5009, 0.5517], ["Si", 0.9991, 0.8334, 0.5522], ["Si", 0.9999, 0.3337, 0.5518], ["C", 0.1667, 0.5, 0.5374], ["C", 0.3333, 0.8333, 0.5374], ["C", 0.1667, 1.0, 0.5374], ["C", 0.3333, 0.3333, 0.5374], ["C", 0.5, 0.6667, 0.5374], ["C", 0.5, 0.1667, 0.5374], ["C", 0.6667, 0.5, 0.5374], ["C", 0.8333, 0.8333, 0.5374], ["C", 0.6667, 1.0, 0.5374], ["C", 0.8333, 0.3333, 0.5374], ["C", 0.0, 0.6667, 0.5374], ["C", 0.0, 0.1667, 0.5374], ["Si", 0.1667, 0.5, 0.4954], ["Si", 0.3333, 0.8333, 0.4954], ["Si", 0.1667, 1.0, 0.4954], ["Si", 0.3333, 0.3333, 0.4954], ["Si", 0.5, 0.6667, 0.4954], ["Si", 0.5, 0.1667, 0.4954], ["Si", 0.6667, 0.5, 0.4954], ["Si", 0.8333, 0.8333, 0.4954], ["Si", 0.6667, 1.0, 0.4954], ["Si", 0.8333, 0.3333, 0.4954], ["Si", 0.0, 0.6667, 0.4954], ["Si", 0.0, 0.1667, 0.4954], ["C", 0.1667, 0.6667, 0.4815], ["C", 0.3333, 0.0, 0.4815], ["C", 0.1667, 0.1667, 0.4815], ["C", 0.3333, 0.5, 0.4815], ["C", 0.5, 0.8333, 0.4815], ["C", 0.5, 0.3333, 0.4815], ["C", 0.6667, 0.6667, 0.4815], ["C", 0.8333, 0.0, 0.4815], ["C", 0.6667, 0.1667, 0.4815], ["C", 0.8333, 0.5, 0.4815], ["C", 0.0, 0.8333, 0.4815], ["C", 0.0, 0.3333, 0.4815], ["Si", 0.1667, 0.6667, 0.4396], ["Si", 0.3333, 0.0, 0.4396], ["Si", 0.1667, 0.1667, 0.4396], ["Si", 0.3333, 0.5, 0.4396], ["Si", 0.5, 0.8333, 0.4396], ["Si", 0.5, 0.3333, 0.4396], ["Si", 0.6667, 0.6667, 0.4396], ["Si", 0.8333, 0.0, 0.4396], ["Si", 0.6667, 0.1667, 0.4396], ["Si", 0.8333, 0.5, 0.4396], ["Si", 0.0, 0.8333, 0.4396], ["Si", 0.0, 0.3333, 0.4396], ["C", 1.0, 0.5, 0.4258], ["C", 0.1667, 0.8333, 0.4258], ["C", 0.0, 0.0, 0.4258], ["C", 0.1667, 0.3333, 0.4258], ["C", 0.3333, 0.6667, 0.4258], ["C", 0.3333, 0.1667, 0.4258], ["C", 0.5, 0.5, 0.4258], ["C", 0.6667, 0.8333, 0.4258], ["C", 0.5, 1.0, 0.4258], ["C", 0.6667, 0.3333, 0.4258], ["C", 0.8333, 0.6667, 0.4258], ["C", 0.8333, 0.1667, 0.4258], ["Si", 1.0, 0.5, 0.3839], ["Si", 0.1667, 0.8333, 0.3839], ["Si", 0.0, 0.0, 0.3839], ["Si", 0.1667, 0.3333, 0.3839], ["Si", 0.3333, 0.6667, 0.3839], ["Si", 0.3333, 0.1667, 0.3839], ["Si", 0.5, 0.5, 0.3839], ["Si", 0.6667, 0.8333, 0.3839], ["Si", 0.5, 1.0, 0.3839], ["Si", 0.6667, 0.3333, 0.3839], ["Si", 0.8333, 0.6667, 0.3839], ["Si", 0.8333, 0.1667, 0.3839], ["C", 0.1667, 0.6667, 0.3699], ["C", 0.3333, 0.0, 0.3699], ["C", 0.1667, 0.1667, 0.3699], ["C", 0.3333, 0.5, 0.3699], ["C", 0.5, 0.8333, 0.3699], ["C", 0.5, 0.3333, 0.3699], ["C", 0.6667, 0.6667, 0.3699], ["C", 0.8333, 0.0, 0.3699], ["C", 0.6667, 0.1667, 0.3699], ["C", 0.8333, 0.5, 0.3699], ["C", 0.0, 0.8333, 0.3699], ["C", 0.0, 0.3333, 0.3699], ["H", 0.1667, 0.6667, 0.3462], ["H", 0.3333, 0.0, 0.3462], ["H", 0.1667, 0.1667, 0.3462], ["H", 0.3333, 0.5, 0.3462], ["H", 0.5, 0.8333, 0.3462], ["H", 0.5, 0.3333, 0.3462], ["H", 0.6667, 0.6667, 0.3462], ["H", 0.8333, 0.0, 0.3462], ["H", 0.6667, 0.1667, 0.3462], ["H", 0.8333, 0.5, 0.3462], ["H", 0.0, 0.8333, 0.3462], ["H", 0.0, 0.3333, 0.3462], ["Si", 0.0073, 0.5039, 0.9977], ["Si", 0.169, 0.8408, 0.9998], ["Si", 0.0009, 0.0052, 0.0024], ["Si", 0.1667, 0.3359, 0.9998], ["Si", 0.3333, 0.6717, 0.9984], ["Si", 0.3368, 0.1708, 0.9981], ["Si", 0.4989, 0.5007, 0.9989], ["Si", 0.6699, 0.8374, 0.9993], ["Si", 0.5012, 0.0003, 0.9982], ["Si", 0.6727, 0.3398, 0.9987], ["Si", 0.8369, 0.677, 0.9979], ["Si", 0.8356, 0.169, 0.0003], ["C", 0.1689, 0.6722, 0.0136], ["C", 0.3373, 0.0059, 0.0136], ["C", 0.1713, 0.1718, 0.0141], ["C", 0.3325, 0.504, 0.0132], ["C", 0.5009, 0.8346, 0.0134], ["C", 0.5029, 0.3353, 0.0133], ["C", 0.6663, 0.6675, 0.0136], ["C", 0.8335, 0.0025, 0.0158], ["C", 0.6672, 0.1696, 0.013], ["C", 0.8392, 0.5072, 0.012], ["C", 0.002, 0.8382, 0.0148], ["C", 0.0022, 0.3371, 0.0146], ["Si", 0.167, 0.6675, 0.0551], ["Si", 0.3343, 0.0014, 0.0551], ["Si", 0.1679, 0.1678, 0.0556], ["Si", 0.3331, 0.5011, 0.055], ["Si", 0.4999, 0.8332, 0.055], ["Si", 0.5005, 0.3332, 0.055], ["Si", 0.6666, 0.6666, 0.0549], ["Si", 0.8329, 0.0001, 0.0562], ["Si", 0.6663, 0.167, 0.0549], ["Si", 0.8347, 0.5016, 0.0544], ["Si", 0.0, 0.8335, 0.0557], ["Si", 0.0005, 0.3342, 0.0555], ["C", 0.1667, 0.5, 0.0696], ["C", 0.3333, 0.8333, 0.0696], ["C", 0.1667, 1.0, 0.0696], ["C", 0.3333, 0.3333, 0.0696], ["C", 0.5, 0.6667, 0.0696], ["C", 0.5, 0.1667, 0.0696], ["C", 0.6667, 0.5, 0.0696], ["C", 0.8333, 0.8333, 0.0696], ["C", 0.6667, 1.0, 0.0696], ["C", 0.8333, 0.3333, 0.0696], ["C", 0.0, 0.6667, 0.0696], ["C", 0.0, 0.1667, 0.0696], ["Si", 0.1667, 0.5, 0.1115], ["Si", 0.3333, 0.8333, 0.1115], ["Si", 0.1667, 1.0, 0.1115], ["Si", 0.3333, 0.3333, 0.1115], ["Si", 0.5, 0.6667, 0.1115], ["Si", 0.5, 0.1667, 0.1115], ["Si", 0.6667, 0.5, 0.1115], ["Si", 0.8333, 0.8333, 0.1115], ["Si", 0.6667, 1.0, 0.1115], ["Si", 0.8333, 0.3333, 0.1115], ["Si", 0.0, 0.6667, 0.1115], ["Si", 0.0, 0.1667, 0.1115], ["C", 0.1667, 0.6667, 0.1255], ["C", 0.3333, 0.0, 0.1255], ["C", 0.1667, 0.1667, 0.1255], ["C", 0.3333, 0.5, 0.1255], ["C", 0.5, 0.8333, 0.1255], ["C", 0.5, 0.3333, 0.1255], ["C", 0.6667, 0.6667, 0.1255], ["C", 0.8333, 0.0, 0.1255], ["C", 0.6667, 0.1667, 0.1255], ["C", 0.8333, 0.5, 0.1255], ["C", 0.0, 0.8333, 0.1255], ["C", 0.0, 0.3333, 0.1255], ["Si", 0.1667, 0.6667, 0.1673], ["Si", 0.3333, 0.0, 0.1673], ["Si", 0.1667, 0.1667, 0.1673], ["Si", 0.3333, 0.5, 0.1673], ["Si", 0.5, 0.8333, 0.1673], ["Si", 0.5, 0.3333, 0.1673], ["Si", 0.6667, 0.6667, 0.1673], ["Si", 0.8333, 0.0, 0.1673], ["Si", 0.6667, 0.1667, 0.1673], ["Si", 0.8333, 0.5, 0.1673], ["Si", 0.0, 0.8333, 0.1673], ["Si", 0.0, 0.3333, 0.1673], ["C", 1.0, 0.5, 0.1811], ["C", 0.1667, 0.8333, 0.1811], ["C", 0.0, 0.0, 0.1811], ["C", 0.1667, 0.3333, 0.1811], ["C", 0.3333, 0.6667, 0.1811], ["C", 0.3333, 0.1667, 0.1811], ["C", 0.5, 0.5, 0.1811], ["C", 0.6667, 0.8333, 0.1811], ["C", 0.5, 1.0, 0.1811], ["C", 0.6667, 0.3333, 0.1811], ["C", 0.8333, 0.6667, 0.1811], ["C", 0.8333, 0.1667, 0.1811], ["Si", 1.0, 0.5, 0.2231], ["Si", 0.1667, 0.8333, 0.2231], ["Si", 0.0, 0.0, 0.2231], ["Si", 0.1667, 0.3333, 0.2231], ["Si", 0.3333, 0.6667, 0.2231], ["Si", 0.3333, 0.1667, 0.2231], ["Si", 0.5, 0.5, 0.2231], ["Si", 0.6667, 0.8333, 0.2231], ["Si", 0.5, 1.0, 0.2231], ["Si", 0.6667, 0.3333, 0.2231], ["Si", 0.8333, 0.6667, 0.2231], ["Si", 0.8333, 0.1667, 0.2231], ["C", 0.1667, 0.6667, 0.237], ["C", 0.3333, 0.0, 0.237], ["C", 0.1667, 0.1667, 0.237], ["C", 0.3333, 0.5, 0.237], ["C", 0.5, 0.8333, 0.237], ["C", 0.5, 0.3333, 0.237], ["C", 0.6667, 0.6667, 0.237], ["C", 0.8333, 0.0, 0.237], ["C", 0.6667, 0.1667, 0.237], ["C", 0.8333, 0.5, 0.237], ["C", 0.0, 0.8333, 0.237], ["C", 0.0, 0.3333, 0.237], ["H", 0.1667, 0.6667, 0.2607], ["H", 0.3333, 0.0, 0.2607], ["H", 0.1667, 0.1667, 0.2607], ["H", 0.3333, 0.5, 0.2607], ["H", 0.5, 0.8333, 0.2607], ["H", 0.5, 0.3333, 0.2607], ["H", 0.6667, 0.6667, 0.2607], ["H", 0.8333, 0.0, 0.2607], ["H", 0.6667, 0.1667, 0.2607], ["H", 0.8333, 0.5, 0.2607], ["H", 0.0, 0.8333, 0.2607], ["H", 0.0, 0.3333, 0.2607], ["O", 0.1715, 0.0486, 0.8591], ["O", 0.3667, 0.1756, 0.7569], ["Al", 0.4018, 0.8389, 0.9378], ["O", 0.6969, 0.7906, 0.6933], ["Al", 0.6987, 0.083, 0.8407], ["O", 0.8452, 0.7097, 0.963], ["O", 0.3315, 0.9765, 0.6918], ["Al", 0.145, 0.4423, 0.8516], ["O", 0.1362, 0.4432, 0.8124], ["O", 0.4238, 0.5067, 0.7013], ["Ge", 0.3863, 0.3475, 0.7403], ["O", 0.1562, 0.4577, 0.6931], ["O", 0.5806, 0.4345, 0.9158], ["Al", 0.4363, 0.9215, 0.7112], ["Ge", 0.9744, 0.7625, 0.777], ["Al", 0.4466, 0.1248, 0.6656], ["O", 0.7275, 0.5478, 0.6935], ["O", 0.323, 0.4891, 0.9184], ["O", 0.0379, 0.7504, 0.8699], ["Al", 0.7698, 0.1457, 0.7818], ["O", 0.9963, 0.026, 0.6437], ["Al", 0.9904, 0.1762, 0.9452], ["O", 0.5268, 0.2869, 0.6886], ["O", 0.9838, 0.8437, 0.8106], ["O", 0.848, 0.5494, 0.9056], ["O", 0.4927, 0.9814, 0.9628], ["O", 0.5894, 0.8848, 0.8439], ["Al", 0.5734, 0.5071, 0.8377], ["O", 0.3182, 0.604, 0.8583], ["O", 0.3631, 0.7512, 0.8008], ["O", 0.9957, 0.0149, 0.9665], ["O", 0.3333, 0.1755, 0.9613], ["O", 0.1008, 0.6844, 0.7759], ["O", 0.1654, 0.328, 0.6453], ["Al", 0.5017, 0.1233, 0.7619], ["O", 0.4907, 0.7989, 0.9085], ["O", 0.8161, 0.1142, 0.7472], ["O", 0.7131, 0.2505, 0.8413], ["O", 0.0761, 0.9186, 0.7547], ["O", 0.9272, 0.5337, 0.8219], ["Al", 0.1413, 0.8443, 0.6811], ["O", 0.852, 0.3777, 0.7044], ["Al", 0.9917, 0.1712, 0.6603], ["Al", 0.8239, 0.7334, 0.6805], ["O", 0.3374, 0.1608, 0.6428], ["O", 0.7949, 0.6541, 0.644], ["O", 0.4786, 0.4804, 0.9641], ["Al", 0.0202, 0.4894, 0.7914], ["O", 0.2165, 0.2555, 0.7242], ["Ge", 0.2876, 0.8314, 0.781], ["O", 0.4048, 0.3506, 0.8462], ["Al", 0.162, 0.5032, 0.937], ["O", 0.3115, 0.92, 0.9155], ["Al", 0.6141, 0.8867, 0.6738], ["Al", 0.625, 0.5704, 0.7763], ["O", 0.8045, 0.1011, 0.8742], ["Al", 0.7018, 0.5987, 0.8942], ["Ge", 0.024, 0.5095, 0.6835], ["Al", 0.9068, 0.5556, 0.8625], ["O", 0.5555, 0.6082, 0.8744], ["O", 0.0307, 0.5035, 0.9627], ["Al", 0.7463, 0.3766, 0.8132], ["O", 0.1639, 0.8304, 0.6436], ["Al", 0.7255, 0.855, 0.8245], ["O", 0.7363, 0.5476, 0.8579], ["Ge", 0.4216, 0.6285, 0.8929], ["O", 0.6367, 0.2184, 0.7343], ["Al", 0.3137, 0.4893, 0.6667], ["Ge", 0.8858, 0.2755, 0.892], ["Ge", 0.7208, 0.3964, 0.926], ["Ge", 0.1972, 0.0645, 0.7769], ["Al", 0.1956, 0.3602, 0.7851], ["O", 0.7718, 0.7764, 0.9085], ["O", 0.096, 0.3966, 0.7576], ["O", 0.3766, 0.4377, 0.7727], ["Ge", 0.5452, 0.6782, 0.7166], ["O", 0.5031, 0.0128, 0.6448], ["O", 0.3228, 0.6742, 0.9616], ["O", 0.6868, 0.8471, 0.9642], ["O", 0.0204, 0.3213, 0.9189], ["O", 0.6613, 0.8471, 0.6412], ["O", 0.7915, 0.0423, 0.8105], ["Al", 0.8364, 0.8576, 0.9447], ["O", 0.6554, 0.336, 0.6414], ["O", 0.9841, 0.4333, 0.8686], ["O", 0.5891, 0.6939, 0.7528], ["O", 0.2988, 0.2299, 0.9065], ["O", 0.6205, 0.4336, 0.8042], ["O", 0.9891, 0.4917, 0.6457], ["O", 0.5764, 0.4336, 0.7425], ["O", 0.5922, 0.1038, 0.791], ["O", 0.9934, 0.8571, 0.6906], ["O", 0.848, 0.1703, 0.9654], ["O", 0.1778, 0.8582, 0.9645], ["Ge", 0.2091, 0.7891, 0.8877], ["O", 0.3141, 0.8536, 0.8563], ["Al", 0.6114, 0.4458, 0.6629], ["O", 0.398, 0.928, 0.7491], ["Al", 0.4004, 0.7764, 0.8386], ["O", 0.7282, 0.2541, 0.9087], ["O", 0.6824, 0.3474, 0.9629], ["O", 0.2821, 0.9793, 0.797], ["O", 0.8118, 0.6332, 0.7648], ["O", 0.6305, 0.6716, 0.8124], ["Al", 0.8172, 0.9435, 0.8885], ["Al", 0.0983, 0.3234, 0.7224], ["Al", 0.3976, 0.3672, 0.9332], ["O", 0.9507, 0.1926, 0.6984], ["O", 0.3313, 0.6367, 0.6451], ["O", 0.1882, 0.6387, 0.908], ["O", 0.4816, 0.4851, 0.6447], ["O", 0.1295, 0.2858, 0.8646], ["O", 0.6304, 0.0355, 0.6964], ["O", 0.1426, 0.1766, 0.7919], ["Al", 0.6712, 0.3857, 0.7152], ["O", 0.8432, 0.1698, 0.6434], ["O", 0.4577, 0.7752, 0.7002], ["Ge", 0.1975, 0.9978, 0.9357], ["O", 0.8544, 0.8887, 0.854], ["Al", 0.0244, 0.891, 0.8478], ["Ge", 0.2598, 0.2316, 0.8686], ["Ge", 0.7813, 0.1825, 0.7155], ["O", 0.8457, 0.3378, 0.785], ["O", 0.9099, 0.0302, 0.92], ["O", 0.1575, 0.3278, 0.9632], ["O", 0.1008, 0.6781, 0.6986]]}, "structure_after_r2scan": {"lattice_angstrom": [[9.228, 5.328, 0.0], [-9.228, 5.328, 0.0], [0.0, 0.0, 45.151]], "sites_fractional": [["Si", 0.9974, 0.4972, 0.6083], ["Si", 0.1645, 0.8308, 0.6081], ["Si", 0.9964, 0.9992, 0.6076], ["Si", 0.165, 0.3289, 0.6063], ["Si", 0.3312, 0.6606, 0.609], ["Si", 0.3301, 0.1619, 0.6069], ["Si", 0.4948, 0.495, 0.6066], ["Si", 0.6638, 0.8337, 0.6057], ["Si", 0.4971, 0.9995, 0.6078], ["Si", 0.6641, 0.3305, 0.6055], ["Si", 0.826, 0.6634, 0.6079], ["Si", 0.8306, 0.164, 0.607], ["C", 0.1651, 0.663, 0.5947], ["C", 0.3302, 0.9965, 0.5929], ["C", 0.1647, 0.1639, 0.593], ["C", 0.3303, 0.4959, 0.5933], ["C", 0.4945, 0.8305, 0.594], ["C", 0.4968, 0.331, 0.5925], ["C", 0.6613, 0.6637, 0.5933], ["C", 0.8311, 0.9984, 0.5924], ["C", 0.6651, 0.1643, 0.593], ["C", 0.8329, 0.4997, 0.5938], ["C", 0.9956, 0.8305, 0.5948], ["C", 0.9991, 0.3322, 0.5937], ["Si", 0.1666, 0.666, 0.5521], ["Si", 0.3328, 0.9992, 0.5514], ["Si", 0.1664, 0.166, 0.5513], ["Si", 0.3328, 0.4992, 0.5513], ["Si", 0.4981, 0.8327, 0.5517], ["Si", 0.4991, 0.333, 0.5511], ["Si", 0.6656, 0.6659, 0.5514], ["Si", 0.8331, 0.9998, 0.5511], ["Si", 0.6664, 0.1658, 0.5513], ["Si", 0.834, 0.5004, 0.5516], ["Si", 0.9991, 0.8329, 0.5521], ["Si", 1.0, 0.3334, 0.5515], ["C", 0.1667, 0.5, 0.5374], ["C", 0.3333, 0.8333, 0.5374], ["C", 0.1667, 1.0, 0.5374], ["C", 0.3333, 0.3333, 0.5374], ["C", 0.5, 0.6667, 0.5374], ["C", 0.5, 0.1667, 0.5374], ["C", 0.6667, 0.5, 0.5374], ["C", 0.8333, 0.8333, 0.5374], ["C", 0.6667, 1.0, 0.5374], ["C", 0.8333, 0.3333, 0.5374], ["C", 0.0, 0.6667, 0.5374], ["C", 0.0, 0.1667, 0.5374], ["Si", 0.1667, 0.5, 0.4954], ["Si", 0.3333, 0.8333, 0.4954], ["Si", 0.1667, 1.0, 0.4954], ["Si", 0.3333, 0.3333, 0.4954], ["Si", 0.5, 0.6667, 0.4954], ["Si", 0.5, 0.1667, 0.4954], ["Si", 0.6667, 0.5, 0.4954], ["Si", 0.8333, 0.8333, 0.4954], ["Si", 0.6667, 1.0, 0.4954], ["Si", 0.8333, 0.3333, 0.4954], ["Si", 0.0, 0.6667, 0.4954], ["Si", 0.0, 0.1667, 0.4954], ["C", 0.1667, 0.6667, 0.4815], ["C", 0.3333, 0.0, 0.4815], ["C", 0.1667, 0.1667, 0.4815], ["C", 0.3333, 0.5, 0.4815], ["C", 0.5, 0.8333, 0.4815], ["C", 0.5, 0.3333, 0.4815], ["C", 0.6667, 0.6667, 0.4815], ["C", 0.8333, 0.0, 0.4815], ["C", 0.6667, 0.1667, 0.4815], ["C", 0.8333, 0.5, 0.4815], ["C", 0.0, 0.8333, 0.4815], ["C", 0.0, 0.3333, 0.4815], ["Si", 0.1667, 0.6667, 0.4396], ["Si", 0.3333, 0.0, 0.4396], ["Si", 0.1667, 0.1667, 0.4396], ["Si", 0.3333, 0.5, 0.4396], ["Si", 0.5, 0.8333, 0.4396], ["Si", 0.5, 0.3333, 0.4396], ["Si", 0.6667, 0.6667, 0.4396], ["Si", 0.8333, 0.0, 0.4396], ["Si", 0.6667, 0.1667, 0.4396], ["Si", 0.8333, 0.5, 0.4396], ["Si", 0.0, 0.8333, 0.4396], ["Si", 0.0, 0.3333, 0.4396], ["C", 1.0, 0.5, 0.4258], ["C", 0.1667, 0.8333, 0.4258], ["C", 0.0, 0.0, 0.4258], ["C", 0.1667, 0.3333, 0.4258], ["C", 0.3333, 0.6667, 0.4258], ["C", 0.3333, 0.1667, 0.4258], ["C", 0.5, 0.5, 0.4258], ["C", 0.6667, 0.8333, 0.4258], ["C", 0.5, 1.0, 0.4258], ["C", 0.6667, 0.3333, 0.4258], ["C", 0.8333, 0.6667, 0.4258], ["C", 0.8333, 0.1667, 0.4258], ["Si", 1.0, 0.5, 0.3839], ["Si", 0.1667, 0.8333, 0.3839], ["Si", 0.0, 0.0, 0.3839], ["Si", 0.1667, 0.3333, 0.3839], ["Si", 0.3333, 0.6667, 0.3839], ["Si", 0.3333, 0.1667, 0.3839], ["Si", 0.5, 0.5, 0.3839], ["Si", 0.6667, 0.8333, 0.3839], ["Si", 0.5, 1.0, 0.3839], ["Si", 0.6667, 0.3333, 0.3839], ["Si", 0.8333, 0.6667, 0.3839], ["Si", 0.8333, 0.1667, 0.3839], ["C", 0.1667, 0.6667, 0.3699], ["C", 0.3333, 0.0, 0.3699], ["C", 0.1667, 0.1667, 0.3699], ["C", 0.3333, 0.5, 0.3699], ["C", 0.5, 0.8333, 0.3699], ["C", 0.5, 0.3333, 0.3699], ["C", 0.6667, 0.6667, 0.3699], ["C", 0.8333, 0.0, 0.3699], ["C", 0.6667, 0.1667, 0.3699], ["C", 0.8333, 0.5, 0.3699], ["C", 0.0, 0.8333, 0.3699], ["C", 0.0, 0.3333, 0.3699], ["H", 0.1667, 0.6667, 0.3462], ["H", 0.3333, 0.0, 0.3462], ["H", 0.1667, 0.1667, 0.3462], ["H", 0.3333, 0.5, 0.3462], ["H", 0.5, 0.8333, 0.3462], ["H", 0.5, 0.3333, 0.3462], ["H", 0.6667, 0.6667, 0.3462], ["H", 0.8333, 0.0, 0.3462], ["H", 0.6667, 0.1667, 0.3462], ["H", 0.8333, 0.5, 0.3462], ["H", 0.0, 0.8333, 0.3462], ["H", 0.0, 0.3333, 0.3462], ["Si", 0.0049, 0.5017, 0.9975], ["Si", 0.1664, 0.843, 0.999], ["Si", 0.9984, 0.0014, 0.0017], ["Si", 0.164, 0.3329, 0.0], ["Si", 0.3299, 0.6648, 0.9996], ["Si", 0.3379, 0.1708, 0.001], ["Si", 0.4969, 0.4981, 0.9996], ["Si", 0.6632, 0.8334, 0.0002], ["Si", 0.4977, 0.9975, 0.9986], ["Si", 0.6708, 0.3362, 0.9994], ["Si", 0.8326, 0.674, 0.9986], ["Si", 0.8327, 0.1668, 0.0003], ["C", 0.1668, 0.6726, 0.0122], ["C", 0.3352, 0.0032, 0.0135], ["C", 0.1687, 0.1685, 0.0136], ["C", 0.3303, 0.4994, 0.0136], ["C", 0.4973, 0.8321, 0.0135], ["C", 0.5032, 0.3352, 0.0139], ["C", 0.663, 0.6662, 0.0134], ["C", 0.8303, 0.9987, 0.0146], ["C", 0.6644, 0.1659, 0.0128], ["C", 0.837, 0.5051, 0.0115], ["C", 0.9998, 0.8355, 0.0142], ["C", 0.9996, 0.3346, 0.0141], ["Si", 0.1664, 0.6678, 0.055], ["Si", 0.3339, 0.0005, 0.0556], ["Si", 0.1671, 0.1671, 0.0559], ["Si", 0.3325, 0.4999, 0.0556], ["Si", 0.4994, 0.8331, 0.0556], ["Si", 0.5008, 0.3336, 0.0558], ["Si", 0.6659, 0.6665, 0.0554], ["Si", 0.8324, 0.9993, 0.056], ["Si", 0.6659, 0.1662, 0.0553], ["Si", 0.8345, 0.5012, 0.0547], ["Si", 0.9998, 0.8332, 0.0558], ["Si", 0.0, 0.3339, 0.0556], ["C", 0.1667, 0.5, 0.0696], ["C", 0.3333, 0.8333, 0.0696], ["C", 0.1667, 1.0, 0.0696], ["C", 0.3333, 0.3333, 0.0696], ["C", 0.5, 0.6667, 0.0696], ["C", 0.5, 0.1667, 0.0696], ["C", 0.6667, 0.5, 0.0696], ["C", 0.8333, 0.8333, 0.0696], ["C", 0.6667, 1.0, 0.0696], ["C", 0.8333, 0.3333, 0.0696], ["C", 0.0, 0.6667, 0.0696], ["C", 0.0, 0.1667, 0.0696], ["Si", 0.1667, 0.5, 0.1115], ["Si", 0.3333, 0.8333, 0.1115], ["Si", 0.1667, 1.0, 0.1115], ["Si", 0.3333, 0.3333, 0.1115], ["Si", 0.5, 0.6667, 0.1115], ["Si", 0.5, 0.1667, 0.1115], ["Si", 0.6667, 0.5, 0.1115], ["Si", 0.8333, 0.8333, 0.1115], ["Si", 0.6667, 1.0, 0.1115], ["Si", 0.8333, 0.3333, 0.1115], ["Si", 0.0, 0.6667, 0.1115], ["Si", 0.0, 0.1667, 0.1115], ["C", 0.1667, 0.6667, 0.1255], ["C", 0.3333, 0.0, 0.1255], ["C", 0.1667, 0.1667, 0.1255], ["C", 0.3333, 0.5, 0.1255], ["C", 0.5, 0.8333, 0.1255], ["C", 0.5, 0.3333, 0.1255], ["C", 0.6667, 0.6667, 0.1255], ["C", 0.8333, 0.0, 0.1255], ["C", 0.6667, 0.1667, 0.1255], ["C", 0.8333, 0.5, 0.1255], ["C", 0.0, 0.8333, 0.1255], ["C", 0.0, 0.3333, 0.1255], ["Si", 0.1667, 0.6667, 0.1673], ["Si", 0.3333, 0.0, 0.1673], ["Si", 0.1667, 0.1667, 0.1673], ["Si", 0.3333, 0.5, 0.1673], ["Si", 0.5, 0.8333, 0.1673], ["Si", 0.5, 0.3333, 0.1673], ["Si", 0.6667, 0.6667, 0.1673], ["Si", 0.8333, 0.0, 0.1673], ["Si", 0.6667, 0.1667, 0.1673], ["Si", 0.8333, 0.5, 0.1673], ["Si", 0.0, 0.8333, 0.1673], ["Si", 0.0, 0.3333, 0.1673], ["C", 1.0, 0.5, 0.1811], ["C", 0.1667, 0.8333, 0.1811], ["C", 0.0, 0.0, 0.1811], ["C", 0.1667, 0.3333, 0.1811], ["C", 0.3333, 0.6667, 0.1811], ["C", 0.3333, 0.1667, 0.1811], ["C", 0.5, 0.5, 0.1811], ["C", 0.6667, 0.8333, 0.1811], ["C", 0.5, 1.0, 0.1811], ["C", 0.6667, 0.3333, 0.1811], ["C", 0.8333, 0.6667, 0.1811], ["C", 0.8333, 0.1667, 0.1811], ["Si", 1.0, 0.5, 0.2231], ["Si", 0.1667, 0.8333, 0.2231], ["Si", 0.0, 0.0, 0.2231], ["Si", 0.1667, 0.3333, 0.2231], ["Si", 0.3333, 0.6667, 0.2231], ["Si", 0.3333, 0.1667, 0.2231], ["Si", 0.5, 0.5, 0.2231], ["Si", 0.6667, 0.8333, 0.2231], ["Si", 0.5, 1.0, 0.2231], ["Si", 0.6667, 0.3333, 0.2231], ["Si", 0.8333, 0.6667, 0.2231], ["Si", 0.8333, 0.1667, 0.2231], ["C", 0.1667, 0.6667, 0.237], ["C", 0.3333, 0.0, 0.237], ["C", 0.1667, 0.1667, 0.237], ["C", 0.3333, 0.5, 0.237], ["C", 0.5, 0.8333, 0.237], ["C", 0.5, 0.3333, 0.237], ["C", 0.6667, 0.6667, 0.237], ["C", 0.8333, 0.0, 0.237], ["C", 0.6667, 0.1667, 0.237], ["C", 0.8333, 0.5, 0.237], ["C", 0.0, 0.8333, 0.237], ["C", 0.0, 0.3333, 0.237], ["H", 0.1667, 0.6667, 0.2607], ["H", 0.3333, 0.0, 0.2607], ["H", 0.1667, 0.1667, 0.2607], ["H", 0.3333, 0.5, 0.2607], ["H", 0.5, 0.8333, 0.2607], ["H", 0.5, 0.3333, 0.2607], ["H", 0.6667, 0.6667, 0.2607], ["H", 0.8333, 0.0, 0.2607], ["H", 0.6667, 0.1667, 0.2607], ["H", 0.8333, 0.5, 0.2607], ["H", 0.0, 0.8333, 0.2607], ["H", 0.0, 0.3333, 0.2607], ["O", 0.1622, 0.0189, 0.8609], ["O", 0.3652, 0.154, 0.7544], ["Al", 0.4779, 0.8192, 0.9451], ["O", 0.6978, 0.7673, 0.6943], ["Al", 0.6957, 0.0599, 0.8398], ["O", 0.8327, 0.7075, 0.9636], ["O", 0.3351, 0.9681, 0.6918], ["Al", 0.1445, 0.4169, 0.8514], ["O", 0.1361, 0.416, 0.8122], ["O", 0.4217, 0.4862, 0.7033], ["Ge", 0.3894, 0.3309, 0.7384], ["O", 0.1615, 0.45, 0.6928], ["O", 0.5708, 0.4098, 0.9155], ["Al", 0.4394, 0.9063, 0.7091], ["Ge", 0.9752, 0.7394, 0.7767], ["Al", 0.4417, 0.1179, 0.6646], ["O", 0.731, 0.5332, 0.6933], ["O", 0.3209, 0.4655, 0.9172], ["O", 0.0317, 0.7237, 0.8688], ["Al", 0.767, 0.1192, 0.7804], ["O", 0.996, 0.0193, 0.6434], ["Al", 0.9826, 0.1647, 0.9455], ["O", 0.5224, 0.278, 0.6886], ["O", 0.9875, 0.8235, 0.8102], ["O", 0.8427, 0.5324, 0.9076], ["O", 0.4781, 0.9698, 0.9622], ["O", 0.5853, 0.862, 0.8441], ["Al", 0.5739, 0.4789, 0.8384], ["O", 0.3169, 0.5813, 0.8579], ["O", 0.3623, 0.7335, 0.8008], ["O", 0.9917, 0.0091, 0.965], ["O", 0.3503, 0.1804, 0.9626], ["O", 0.1016, 0.6617, 0.775], ["O", 0.1659, 0.3238, 0.6447], ["Al", 0.5016, 0.1038, 0.7597], ["O", 0.4957, 0.7785, 0.9081], ["O", 0.8116, 0.0896, 0.7457], ["O", 0.7115, 0.2274, 0.8405], ["O", 0.0751, 0.8938, 0.7539], ["O", 0.9238, 0.5068, 0.82], ["Al", 0.1447, 0.8356, 0.6809], ["O", 0.8555, 0.3644, 0.7041], ["Al", 0.993, 0.1658, 0.6589], ["Al", 0.8292, 0.7183, 0.6804], ["O", 0.3331, 0.158, 0.6428], ["O", 0.7944, 0.6458, 0.6439], ["O", 0.4801, 0.4783, 0.9644], ["Al", 0.0227, 0.4631, 0.7896], ["O", 0.2154, 0.2387, 0.7243], ["Ge", 0.2887, 0.8106, 0.7793], ["O", 0.4136, 0.3162, 0.8513], ["Al", 0.159, 0.4909, 0.9378], ["O", 0.2918, 0.9308, 0.9102], ["Al", 0.6222, 0.8642, 0.6752], ["Al", 0.6222, 0.545, 0.7766], ["O", 0.8043, 0.083, 0.8731], ["Al", 0.7019, 0.5795, 0.8946], ["Ge", 0.0284, 0.5008, 0.6827], ["Al", 0.9067, 0.5323, 0.8593], ["O", 0.5551, 0.586, 0.874], ["O", 0.0303, 0.5001, 0.9621], ["Al", 0.7425, 0.3457, 0.811], ["O", 0.1656, 0.8277, 0.6435], ["Al", 0.7172, 0.8278, 0.8241], ["O", 0.7381, 0.5269, 0.8584], ["Ge", 0.4205, 0.6062, 0.8919], ["O", 0.6358, 0.1981, 0.732], ["Al", 0.3174, 0.4827, 0.665], ["Ge", 0.8802, 0.2562, 0.8914], ["Ge", 0.7166, 0.3786, 0.9267], ["Ge", 0.1987, 0.0423, 0.775], ["Al", 0.1972, 0.3372, 0.7841], ["O", 0.7665, 0.7596, 0.9085], ["O", 0.1002, 0.3815, 0.7572], ["O", 0.3786, 0.4145, 0.7721], ["Ge", 0.5459, 0.6592, 0.718], ["O", 0.4994, 0.0129, 0.644], ["O", 0.3319, 0.6598, 0.9622], ["O", 0.6548, 0.8365, 0.9624], ["O", 0.0154, 0.3064, 0.9184], ["O", 0.6646, 0.8413, 0.6413], ["O", 0.7825, 0.013, 0.8095], ["Al", 0.8255, 0.8489, 0.9445], ["O", 0.6527, 0.3301, 0.6413], ["O", 0.9823, 0.4106, 0.8674], ["O", 0.5909, 0.6738, 0.7543], ["O", 0.2781, 0.1823, 0.9123], ["O", 0.6167, 0.4069, 0.8046], ["O", 0.9902, 0.4887, 0.6454], ["O", 0.5783, 0.4121, 0.7426], ["O", 0.5942, 0.092, 0.7894], ["O", 0.996, 0.8445, 0.6912], ["O", 0.8404, 0.1617, 0.965], ["O", 0.1676, 0.8794, 0.9627], ["Ge", 0.2018, 0.7712, 0.8883], ["O", 0.3115, 0.8306, 0.8576], ["Al", 0.6098, 0.4385, 0.6627], ["O", 0.4012, 0.9075, 0.7477], ["Al", 0.3961, 0.7555, 0.8387], ["O", 0.7231, 0.2378, 0.9079], ["O", 0.6742, 0.3322, 0.9632], ["O", 0.2847, 0.9597, 0.7953], ["O", 0.8107, 0.6092, 0.7655], ["O", 0.6264, 0.6437, 0.813], ["Al", 0.8117, 0.9238, 0.8876], ["Al", 0.1036, 0.3136, 0.7211], ["Al", 0.3983, 0.3588, 0.9351], ["O", 0.9542, 0.1826, 0.6977], ["O", 0.3326, 0.6326, 0.645], ["O", 0.1871, 0.6238, 0.9078], ["O", 0.4805, 0.4808, 0.645], ["O", 0.1389, 0.2672, 0.8664], ["O", 0.6351, 0.0162, 0.6953], ["O", 0.1457, 0.1544, 0.7911], ["Al", 0.6738, 0.3694, 0.714], ["O", 0.8463, 0.169, 0.643], ["O", 0.4611, 0.757, 0.7008], ["Ge", 0.2628, 0.026, 0.9381], ["O", 0.8488, 0.8655, 0.8536], ["Al", 0.0169, 0.8645, 0.8475], ["Ge", 0.2574, 0.1997, 0.8705], ["Ge", 0.7838, 0.1663, 0.7142], ["O", 0.8481, 0.3116, 0.7838], ["O", 0.8926, 0.0149, 0.9198], ["O", 0.154, 0.3228, 0.9628], ["O", 0.1074, 0.6691, 0.6983]]}, "definitions": "The barrier for holes is the channel's valence edge less the insulator's, and that for electrons is the insulator's conduction edge less the channel's. By our own rule, the glass's valence edge passes over one filled level for every 20 anions, which in oxides usually puts it 0.2 to 0.7 eV under the highest, and with nitrogen can put it further. Its conduction edge passes over up to as many empty levels that are spread over fewer than ten atoms.", "run_times": ["r²SCAN and HSE06 on the channel's crystal (8 atoms): 8 s on 16 vCPUs (Intel Xeon).", "melt, quench and vibrations of the glass with PET-MAD, 6 runs (122 atoms): 4,022 to 5,899 s each on 4 vCPUs (AMD EPYC).", "r²SCAN relaxation of the glass in the DFT code, 5 runs (122 atoms): 102 to 635 s each on 16 vCPUs (AMD EPYC, Intel Xeon).", "levels of the glass in the DFT code, once with HSE06 and twice with dielectric-dependent PBE0, 5 runs (122 atoms): 272 to 422 s each on 16 vCPUs (AMD EPYC).", "r²SCAN relaxation of the glass in the DFT code, with no result: 557 s on 16 vCPUs (Intel Xeon).", "melt and quench of the insulator on the channel with PET-MAD, 10 runs (294 atoms): 776 to 1,284 s each on 16 vCPUs (AMD EPYC, Intel Xeon).", "r²SCAN relaxation of the stack in the DFT code, 10 runs (390 atoms): 145 to 446 s each on 16 vCPUs (AMD EPYC, Intel Xeon)."]}